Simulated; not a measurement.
{"formula": "MnNi9Zn2", "space_group": "P4/mmm", "property": "orbital make-up of the electronic states", "method": {"name": "r²SCAN, with Löwdin's projections of the states", "program": "our DFT code", "known_error": "In our tests on 61 crystals, our DFT code and VASP agreed within 0.05 eV on a centre and 1 point on a share nine times in ten, but another choice of orbitals often changes a share by 10 to 60% of itself, and typically moves a centre by 0.1 eV, or by 0.3 for an early metal's d and 0.7 for a metal's p."}, "notes": ["Our DFT code projects the states on free atoms' orbitals, made orthogonal by Löwdin's method, and our own script averages over energy, so counts and shares are approximate.", "A shell's centre is the mean energy of the middle 80% of its filled states, over all its element's atoms, and its marks are the means around their 10% and 90% points. Its count includes its share of the bonds, so a formally empty shell has one too.", "In our tests against measurement (in arXiv:1505.05245 and arXiv:2007.11150), r²SCAN put the d states of Zn and Cd 1.6 to 3.2 eV too high.", "Energies are from the Fermi level, and states are counted down to −12 eV, or −17 for Zn 3d. A shell may have gaps between its marks, so its centre is a mean and needn't be a level. Weight in a distant band can pull a mark far out, and the centre too.", "Densities of states are of both spins, and are converged to about 5%, except beside narrow peaks and in dips. Those at the Fermi level are averaged over about 0.1 eV, so beside a steep edge they take in its tail.", "The rest of the states lies in shells that aren't named, such as most elements' outer s, or in no orbital, as between the atoms. Most metals' empty p shells aren't projected on, so their neighbours' counts and shares take in part of that weight.", "The remaining notes are on the crystal's structure and ground state.", "r²SCAN can give a metal moments that are too large, or that the real one lacks, and can choose the wrong order."], "caution": "The crystal's structure or ground state is in some doubt; see the notes after the results.", "values": {"filled_shells": {"Mn 3d": {"electrons_per_atom": 5.7, "centre_eV": -2.59, "lower_mark_eV": -4.5, "upper_mark_eV": -0.7}, "Ni 3d": {"electrons_per_atom": 8.9, "centre_eV": -1.95, "lower_mark_eV": -3.8, "upper_mark_eV": -0.6}, "Zn 3d": {"electrons_per_atom": 10.0, "centre_eV": -7.28, "lower_mark_eV": -7.5, "upper_mark_eV": -6.5}}, "states_at_the_fermi_level_per_eV_per_atom": 0.69, "mean_states_per_eV_per_atom_in_ranges_from_the_fermi_level": {"−1.5 to 0 eV": 2.0, "−0.3 to 0 eV": 0.79, "0 to 0.3 eV": 0.61, "0 to 1.5 eV": 0.43}, "shares_at_the_fermi_level_percent": {"Ni 3d": 75, "Mn 3d": 5, "Zn 3d": 1, "the rest": 20}, "states_at_the_fermi_level_per_eV_per_atom_of_its_element": {"Mn 3d": 0.39, "Ni 3d": 0.68, "Zn 3d": 0.025}}, "structure": {"cell": {"a": 3.542, "c": 10.563}, "sites": [["Mn", "1a", 0, 0, 0], ["Ni", "1c", 0.5, 0.5, 0], ["Ni", "2e", 0, 0.5, 0.5], ["Ni", "2h", 0.5, 0.5, 0.3331], ["Ni", "4i", 0, 0.5, 0.1673], ["Zn", "2g", 0, 0, 0.3346]], "relaxed_in": "r²SCAN", "starting_structure": "a calculated one from the Alexandria database"}, "ground_state": {"method": "r²SCAN", "program": "our DFT code", "energy_above_hull_meV_per_atom": 18, "magnetic_order": "ferromagnetic", "kind_of_order_is_decided_in_this_method": false}, "notes_on_the_results": {"notes": ["Within 1.5 eV of the Fermi level the density of states, per eV and atom and averaged over about 0.1 eV, is highest (2.87) at −0.70 eV. Within 1.5 eV of the Fermi level it is lowest (0.21) at +0.90 eV.", "The remaining notes are on the crystal's structure and ground state.", "The magnetic order is undecided, since the lowest states are too close to rank with confidence."]}, "run_times": {"this_property": ["Our DFT code, r²SCAN single point with density of states (12 atoms, 400 k-points, 2,527-point k-mesh for the density of states, spin-polarised): 70 s on 16 vCPUs (AMD EPYC)."]}}